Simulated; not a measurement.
{"formula": "Sc2InS", "space_group": "R3m", "property": "Bader charges", "method": {"name": "r²SCAN, with Bader's analysis of the density", "program": "our DFT code", "known_error": "In our tests on over 100 crystals, our DFT code's and VASP's mean charges of an element differed by 0.01 e in the median, and by about 0.3 e at most, in perchlorates, where our DFT code's match a calculation with all the electrons."}, "notes": ["Sites are numbered by element in the order of the structure's list, and are given only where an element's atoms differ by 0.05 e or more.", "A Bader charge is not an oxidation state: in a salt it's usually smaller, and in an alloy it also counts how the atoms share the space.", "Our own script averages the atoms' charges, and gives any maximum of the density on a bond between two like atoms of a non-metal or metalloid to those atoms.", "Electrons between the atoms, as in an electride, count as an atom's unless the density has a maximum there."], "caution": "The crystal's structure or ground state is in some doubt; see the notes after the results.", "values": {"mean_charges_e": {"Sc": 1.46, "In": -1.19, "S": -1.73}, "charges_of_unlike_sites_e": {"Sc1": 1.5, "Sc2": 1.43}, "mean_basin_volumes_Å3": {"Sc": 12.6, "In": 34.7, "S": 24.0}}, "structure": {"cell": {"a": 3.55, "c": 23.085}, "sites": [["Sc", "3a", 0, 0, 0], ["Sc", "3a", 0, 0, 0.2041], ["In", "3a", 0, 0, 0.4352], ["S", "3a", 0, 0, 0.6031]], "relaxed_in": "r²SCAN", "starting_structure": "a calculated one from the Alexandria database"}, "ground_state": {"method": "r²SCAN", "program": "our DFT code", "energy_above_hull_meV_per_atom": 55, "magnetic_order": "none"}, "notes_on_the_results": {"notes": ["The remaining notes are on the crystal's structure and ground state.", "Another structure of this formula, one from Alexandria in space group R-3m, lies 32 meV per atom below the crystal."]}, "run_times": {"this_property": ["Our DFT code, r²SCAN single point with Bader charges (4 atoms, 2,700 k-points): 25 s on 4 vCPUs (AMD EPYC)."]}}